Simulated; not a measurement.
{"formula": "SrPO3F", "space_group": "P2_1/c", "property": "Seebeck coefficient against doping and temperature", "of": {"carriers": "electrons"}, "method": {"name": "Boltzmann equation at a constant relaxation time, on r²SCAN's bands with spin–orbit coupling", "program": "The DFT code and BoltzTraP2 26.3.1"}, "notes": ["BoltzTraP2 interpolated the bands from 137 k-points that symmetry leaves distinct, and misses further points near the edges by about 1 meV.", "Each mass is that of one parabolic band with as many electrons and the same conductivity or Seebeck coefficient.", "The values without an axis are for grains of all orientations side by side. In so low a symmetry the axes are the conductivity's principal ones, which are found anew at each doping and temperature.", "While one sign of carrier conducts, the coefficient depends on how the relaxation time changes with energy, and not on its length. The second set of values has scattering in proportion to the density of states, which in doped crystals missed measurements by more, nearly always falling short, and sometimes had the wrong sign.", "The highest power factor is sought among the dopings of 10¹⁷ to 10²¹ per cm³ that give the coefficient the carriers' own sign, and leave the Fermi level within 0.5 eV of the gap.", "Doping only moves the Fermi level in the static crystal's bands, which is crude at 10²¹ per cm³. Phonon drag and polarons are left out, and whether the crystal can be so doped or so heated isn't calculated.", "The remaining notes are on the crystal's structure and ground state.", "The gap in r²SCAN is typically 20 to 30% too narrow, by our tests."], "caution": "Some of these results are doubtful; see the notes after them.", "structure": {"cell": {"a": 6.707, "b": 7.118, "c": 8.724, "beta": 128.26}, "sites": [["Sr", "4e", 0.1651, 0.1376, 0.271], ["P", "4e", 0.2839, 0.6451, 0.1799], ["O", "4e", 0.1152, 0.6831, 0.6172], ["O", "4e", 0.1985, 0.0136, 0.741], ["O", "4e", 0.3529, 0.5994, 0.0494], ["F", "4e", 0.4419, 0.2042, 0.1224]], "relaxed_in": "r²SCAN", "starting_structure": "a calculated one from the Materials Cloud three-dimensional crystals database, as copied in the data set Massive Atomic Diversity"}, "values": {"net_doping_per_cm3": [1e+18, 1e+19, 1e+20, 1e+21], "seebeck_coefficient_microvolt_per_K": {"300 K": [-402, -211, -67, null], "600 K": [-492, -296, -122, null], "900 K": [-545, -348, -164, null]}, "seebeck_coefficient_with_scattering_by_density_of_states_microvolt_per_K": {"300 K": [-353, -169, -44, null], "600 K": [-444, -250, -87, null], "900 K": [-496, -300, -123, null]}, "seebeck_coefficient_by_axis_microvolt_per_K": {"best conducting": {"300 K": [-402, -211, -68, null], "600 K": [-492, -296, -123, null], "900 K": [-545, -348, -164, null]}, "second": {"300 K": [-402, -211, -68, null], "600 K": [-492, -296, -123, null], "900 K": [-545, -348, -164, null]}, "third": {"300 K": [-401, -211, -67, null], "600 K": [-491, -296, -122, null], "900 K": [-545, -348, -165, null]}}, "conductivity_over_relaxation_time_1e18_per_ohm_m_s": {"300 K": [0.057, 0.57, 5.5, null], "600 K": [0.056, 0.56, 5.4, null], "900 K": [0.055, 0.54, 5.3, null]}, "conductivity_over_relaxation_time_by_axis_1e18_per_ohm_m_s": {"best conducting": {"300 K": [0.061, 0.6, 5.9, null], "600 K": [0.059, 0.59, 5.8, null], "900 K": [0.058, 0.58, 5.7, null]}, "second": {"300 K": [0.057, 0.56, 5.5, null], "600 K": [0.055, 0.55, 5.4, null], "900 K": [0.054, 0.54, 5.3, null]}, "third": {"300 K": [0.053, 0.53, 5.1, null], "600 K": [0.052, 0.52, 5.1, null], "900 K": [0.051, 0.51, 5.0, null]}}, "fermi_level_above_the_conduction_band_bottom_eV": {"300 K": [-0.06, 0.01, 0.15, null], "600 K": [-0.17, -0.04, 0.14, null], "900 K": [-0.3, -0.11, 0.12, null]}, "conductivity_mass_in_electron_masses": {"300 K": [0.5, 0.5, 0.51, null], "600 K": [0.51, 0.51, 0.52, null], "900 K": [0.52, 0.52, 0.53, null]}, "seebeck_mass_in_electron_masses": {"300 K": [0.49, 0.49, 0.5, null], "600 K": [0.49, 0.49, 0.5, null], "900 K": [0.5, 0.5, 0.5, null]}, "highest_power_factor_over_relaxation_time_1e10_W_per_m_K2_s": {"300 K": 2.9, "600 K": 8.2, "900 K": 15}, "doping_at_that_power_factor_per_cm3": {"300 K": 3e+19, "600 K": 9e+19, "900 K": 2e+20}, "seebeck_coefficient_at_that_power_factor_microvolt_per_K": {"300 K": -131, "600 K": -132, "900 K": -135}, "gap_of_these_bands_eV": 6.31}, "ground_state": {"method": "r²SCAN", "program": "dft", "energy_above_hull_meV_per_atom": 0, "magnetic_order": "none"}, "notes_on_the_results": {"notes": ["The bands have a gap of 6.31 eV, against a gap of 6.32 eV without spin–orbit coupling.", "Within 0.3 eV of their bottom, the conduction bands have minima at Γ (one valley).", "A null Seebeck coefficient at one doping is where the Fermi level would lie over 0.5 eV beyond the gap, which wasn't calculated."], "on_the_method": {"known_error": "In our only tests with gaps over 1 eV in r²SCAN, on three oxides and TiCoSb, whose gaps reach 2.2 eV, it fell short of all 14 measured coefficients, typically by a third."}}, "run_times": {"this_property": ["r²SCAN+SOC single point with band energies, 3 runs (24 atoms, 36 k-points): from 32 s (bands at 42 k-points) to 57 s (bands at 91 k-points) on 16 vCPUs (AMD EPYC), summing to 2.1 min.", "BoltzTraP2, band interpolation and Boltzmann transport (24 atoms, 13 bands, 137 irreducible k-points): 4 s on 4 vCPUs (AMD EPYC).", "BoltzTraP2, band interpolation and search for valleys (24 atoms, 13 bands, 137 irreducible k-points): 3 s on 4 vCPUs (AMD EPYC).", "Together these used 34 vCPU-minutes."]}}